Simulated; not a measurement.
{"formula": "AuInSnS3", "space_group": "Cmcm", "property": "Mössbauer parameters", "of": {"nucleus": "197Au"}, "method": {"name": "r²SCAN", "program": "dft", "known_error": "Those of linear gold(I) were 11 to 38% too small, and those of square-planar gold(III) up to 1.9 mm/s off, most of all where the measured one is near zero."}, "notes": ["Spin–orbit coupling is left out, which can move the gradients at and beside Au, In and Sn. In our tests it moved some heavy elements' by next to nothing, and Bi's in Bi₂Se₃ by over half."], "values": {"sites": {"Au": {"isomer_shift_mm_per_s": null, "quadrupole_splitting_mm_per_s": -4.59, "Vzz_1e21_V_per_m2": -43.3, "asymmetry": 0.01, "Vzz_axis": "along c (towards a neighbouring S)"}}}, "structure": {"cell": {"a": 3.842, "b": 14.207, "c": 10.196}, "sites": [["Au", "4c", 0, 0.3435, 0.25], ["In", "4a", 0, 0, 0], ["Sn", "4c", 0, 0.6844, 0.25], ["S", "4c", 0, 0.0548, 0.25], ["S", "8f", 0, 0.3747, 0.0248]], "relaxed_in": "r²SCAN", "starting_structure": "a calculated one from the Open Quantum Materials Database"}, "ground_state": {"method": "r²SCAN", "program": "dft", "energy_above_hull_meV_per_atom": 23, "magnetic_order": "none"}, "notes_on_the_results": {"notes": ["The parameters are for atoms at rest. Velocities are for the γ ray of 77.3 keV. The splitting has the sign of eQVzz, for the ground level's tabulated quadrupole moment Q of +547 mb (Stone, IAEA, INDC(NDS)-0833, 2021).", "At Au the isomer shift comes out as +1.93 mm/s.", "By Löwdin's projections in the DFT code, Au's d orbitals hold 9.64 electrons, and dxy + dx²−y² − (dxz + dyz)/2 − dz² is +0.19, with z along the axis of Vzz. These counts move charge from anions to cations, so they compare only between sites with like neighbours, and to about 0.03 electron. A positive imbalance makes Vzz more positive, but uneven p orbitals, which aren't counted, often outweigh it.", "The isomer shift is against a source in Pt, from the density at the nucleus by a straight line that is fitted to the measured shifts of 12 sites. It misses those by nearly a fifth of their range, so the shift isn't given as a value.", "The remaining notes are on the crystal's structure and ground state.", "At its size, the gap in r²SCAN is typically 20 to 40% too narrow, by our tests, and can be under half the real one."]}, "run_times": {"this_property": ["r²SCAN single point with electric field gradients (12 atoms, 144 k-points): 30 s on 4 vCPUs (Intel Xeon).", "r²SCAN single point (12 atoms, 144 k-points): 20 s on 4 vCPUs (AMD EPYC).", "Together these used 3.3 vCPU-minutes."]}}